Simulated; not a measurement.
{"formula": "Sr2La3Co4FeO15", "space_group": "R3m", "property": "orbital make-up of the electronic states", "method": {"name": "r²SCAN+U (U = 2.3 eV on Co and 2.5 eV on Fe), with Löwdin's projections of the states", "program": "our DFT code", "known_error": "In our tests on eleven compounds of Cr to Ni, VASP's U, which acts on other orbitals than our DFT code's, gave the d states 1 to 9 points more of the valence edge, in one made the lowest empty state another band's, and moved the d states' centre up by up to 0.4 eV and the anion's p down by up to 0.6 in the five where those were compared, while another choice of orbitals often changes a share by 10 to 60% of itself."}, "notes": ["Our DFT code projects the states on free atoms' orbitals, made orthogonal by Löwdin's method, and our own script averages over energy, so counts and shares are approximate.", "A shell's centre is the mean energy of the middle 80% of its filled states, over all its element's atoms, and its marks are the means around their 10% and 90% points. Its count includes its share of the bonds, so a formally empty shell has one too.", "What a shell has below the lowest energy that is counted, as in the 2s bands of N, O and F, is left out, so its count can be short.", "Energies are from the Fermi level, and states are counted down to −12 eV. A shell may have gaps between its marks, so its centre is a mean and needn't be a level. Weight in a distant band can pull a mark far out, and the centre too.", "The U lowers the filled states of the shell that it acts on and raises the empty ones, so these figures depend on its size.", "Densities of states are of both spins, and are converged to about 5%, except beside narrow peaks and in dips. Those at the Fermi level are averaged over about 0.1 eV, so beside a steep edge they take in its tail.", "The rest of the states lies in shells that aren't named, such as most elements' outer s, or in no orbital, as between the atoms. Most metals' empty p shells aren't projected on, so their neighbours' counts and shares take in part of that weight.", "The empty d shell of Sr is projected on for the shares, and not for the counts.", "The d shells of Sr and La are wide enough to take in part of the neighbours' states, so their weight in the filled states and at the Fermi level can be too high.", "The f shell of La is empty in the free atom, so its count is mixed in from other states, and its weight in the filled states and at the Fermi level depends much on the projection.", "The remaining notes are on the crystal's structure and ground state.", "r²SCAN+U can choose the wrong magnetic order, or give one to a crystal that really has none."], "caution": "The crystal's structure or ground state is in some doubt; see the notes after the results.", "values": {"filled_shells": {"La 5d": {"electrons_per_atom": 1.1, "centre_eV": -3.2, "lower_mark_eV": -5.5, "upper_mark_eV": -1.3}, "La 4f": {"electrons_per_atom": 0.2, "centre_eV": -2.21, "lower_mark_eV": -4.9, "upper_mark_eV": -0.9}, "Co 3d": {"electrons_per_atom": 6.9, "centre_eV": -3.76, "lower_mark_eV": -6.1, "upper_mark_eV": -0.8}, "Fe 3d": {"electrons_per_atom": 5.6, "centre_eV": -6.15, "lower_mark_eV": -7.4, "upper_mark_eV": -2.3}, "O 2p": {"electrons_per_atom": 5.0, "centre_eV": -2.91, "lower_mark_eV": -5.7, "upper_mark_eV": -0.9}}, "states_at_the_fermi_level_per_eV_per_atom": 0.079, "mean_states_per_eV_per_atom_in_ranges_from_the_fermi_level": {"−1.5 to 0 eV": 0.69, "−0.3 to 0 eV": 0.13, "0 to 0.3 eV": 0.066, "0 to 1.5 eV": 0.098}, "shares_at_the_fermi_level_percent": {"O 2p": 64, "Co 3d": 24, "Fe 3d": 6, "the rest": 5}, "states_at_the_fermi_level_per_eV_per_atom_of_its_element": {"Sr 4d": 0.001, "La 5d": 0.002, "La 4f": 0.001, "Co 3d": 0.12, "Fe 3d": 0.11, "O 2p": 0.084}}, "structure": {"cell": {"a": 5.425, "c": 33.255}, "sites": [["Sr", "3a", 0, 0, 0], ["Sr", "3a", 0, 0, 0.1994], ["La", "3a", 0, 0, 0.3988], ["La", "3a", 0, 0, 0.6013], ["La", "3a", 0, 0, 0.7993], ["Co", "3a", 0, 0, 0.0997], ["Co", "3a", 0, 0, 0.2997], ["Co", "3a", 0, 0, 0.4997], ["Co", "3a", 0, 0, 0.6996], ["Fe", "3a", 0, 0, 0.8996], ["O", "9b", 0.1659, 0.8341, 0.5328], ["O", "9b", 0.1639, 0.8361, 0.7343], ["O", "9b", 0.1659, 0.8341, 0.3327], ["O", "9b", 0.1674, 0.8326, 0.933], ["O", "9b", 0.1705, 0.8295, 0.1321]], "relaxed_in": "r²SCAN+U (U = 2.3 eV on Co and 2.5 eV on Fe)", "starting_structure": "a calculated one from the Materials Project"}, "ground_state": {"method": "r²SCAN+U", "program": "our DFT code", "energy_above_hull_meV_per_atom": 22, "magnetic_order": "ferromagnetic"}, "notes_on_the_results": {"notes": ["Within 1.5 eV of the Fermi level the density of states, per eV and atom and averaged over about 0.1 eV, is highest (1.09) at −1.45 eV. It stays above half of that from −2.78 to −0.53 eV, which reaches beyond those 1.5 eV. Within 1.5 eV of the Fermi level it is lowest (0.060) at +0.15 eV.", "The remaining notes are on the crystal's structure and ground state.", "The Co and Fe ions lie on a symmetry axis and, by a rough count from the net moment, may have their d level partly filled, and no run started from a Jahn–Teller distortion that alternates from ion to ion. So r²SCAN+U could have missed a gap that needs such a distortion, or an order of the orbitals or charges.", "The electrons with a U may settle in several states, and this is the lowest that a search found in this cell.", "The crystal comes out as a metal with its U, which suits insulators: a U favours moments, and an order of charges or orbitals that would open a gap can be missed."]}, "run_times": {"this_property": ["Our DFT code, r²SCAN+U single point with density of states, 2 runs (25 atoms, 8×8×8 k-mesh, 14×14×14 k-mesh for the density of states, spin-polarised): 7.7 to 14 min each on 16 vCPUs (AMD EPYC).", "Of these, the runs added for the analysis of the shells (methods run: r²SCAN+U) used 3.7 vCPU-hours.", "Of these, the runs added for the analysis of the Fermi level (methods run: r²SCAN+U) used 2.1 vCPU-hours.", "A calculation may also rest on runs that weren't added for it."]}}